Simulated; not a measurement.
{"formula": "Ti4Ta2Nb2Mo", "space_group": "P-1", "property": "relaxed structure and formation energy", "method": {"name": "r²SCAN", "program": "dft", "known_error": "On alloys and other crystals with few anions or none in our tests, it missed measured formation enthalpies by 0.05 eV per atom and volumes by 1.5% on average. Its competing phases and elements may have used any of our builds. Put on one zero, their energies agreed within 0.13 meV per atom in nine of ten, but about one magnetic run in fifty ended in another state."}, "notes": ["A learned potential took the relaxation's first steps, and DFT finished it. No distortion of lower symmetry was looked for, except any that an order of spins or orbitals brings, so the crystal may be unstable against one.", "The values with spin–orbit coupling rest on a further run, with no atom moved. All the others leave it out.", "The hull is built from a list of measured and predicted phases of these elements, in the same method. Most of those were relaxed by a learned potential and then loosely by DFT, which in a few left the potential's cell as it was.", "In our tests the cohesive energies of 22 transition metals missed by 0.4 eV per atom on average, and a compound carries its elements' errors in proportion.", "The states at the Fermi level are averaged over about 0.1 eV.", "A label such as Ti1 counts that element's sites, in the structure's order.", "Our list of phases has no other structure of this formula, so none was compared."], "structure": {"cell": {"a": 5.392, "b": 5.384, "c": 5.42, "alpha": 95.28, "beta": 94.31, "gamma": 94.32}, "sites": [["Ti", "2i", 0.2201, 0.5877, 0.8942], ["Ti", "2i", 0.4175, 0.1034, 0.7762], ["Ta", "2i", 0.1037, 0.7745, 0.4214], ["Nb", "2i", 0.3287, 0.3304, 0.327], ["Mo", "1a", 0, 0, 0]], "relaxed_in": "r²SCAN", "before_relaxation": {"source": "a calculated one from the Alexandria database", "space_group": "P-1", "cell": {"a": 5.389, "b": 5.416, "c": 5.419, "alpha": 95.19, "beta": 94.3, "gamma": 94.49}, "sites": [["Ti", "2i", 0.2219, 0.5849, 0.8953], ["Ti", "2i", 0.4182, 0.1038, 0.7764], ["Ta", "2i", 0.1035, 0.7738, 0.4227], ["Nb", "2i", 0.3302, 0.3308, 0.3278], ["Mo", "1a", 0, 0, 0]]}}, "values": {"formation_energy_eV_per_atom": -0.01, "energy_above_hull_meV_per_atom": 43, "cohesive_energy_eV_per_atom": 5.91, "band_gap_eV": 0.0, "states_at_fermi_level_per_eV_per_atom": 1.27, "unenhanced_sommerfeld_coefficient_mJ_per_K2_per_mol_of_atoms": 2.98, "density_g_per_cm3": 8.91, "volume_Å3_per_atom": 17.3, "magnetic_order": "none", "formation_energy_with_spin_orbit_eV_per_atom": -0.012, "band_gap_with_spin_orbit_eV": 0.0, "states_at_fermi_level_with_spin_orbit_per_eV_per_atom": 1.27, "dimensions_of_bonding": 3, "is_polar": false, "nearest_neighbours_Å": {"Ti–Mo": 2.63, "Ta–Mo": 2.72, "Ta–Nb": 2.78}, "neighbours": {"Ti1": "2 Mo at 2.63 and 3.41 Å, 4 Nb at 2.81 to 3.36 Å, 5 Ti at 2.85 to 3.38 Å and 3 Ta (1 at 2.86, 1 at 2.88 and 1 at 3.07 Å)", "Ti2": "2 Mo at 2.68 and 3.39 Å, 4 Nb (2 at 2.83 to 2.85 and 2 at 3.20 to 3.36 Å), 3 Ta (1 at 2.85, 1 at 2.92 and 1 at 3.07 Å) and 5 Ti at 2.87 to 3.31 Å", "Ta": "2 Mo at 2.72 and 3.36 Å, 4 Nb (2 at 2.78 to 2.83 and 2 at 3.24 to 3.36 Å), 2 Ta at 2.84 and 3.29 Å and 6 Ti at 2.85 to 3.07 Å", "Nb": "4 Ta (2 at 2.78 to 2.83 and 2 at 3.24 to 3.36 Å), 1 Mo at 2.81 Å, 8 Ti at 2.81 to 3.36 Å and 1 Nb at 2.93 Å", "Mo": "8 Ti (4 at 2.63 to 2.68 and 4 at 3.39 to 3.41 Å), 4 Ta (2 at 2.72 and 2 at 3.36 Å) and 2 Nb at 2.81 Å"}, "lowest_mixture_of_other_formulas": [{"formula": "Ti", "share_of_atoms": 0.444}, {"formula": "Ta2Mo", "space_group": "I4/mmm", "share_of_atoms": 0.333, "formation_energy_eV_per_atom": -0.158, "structure_is_from": "Alexandria"}, {"formula": "Nb", "share_of_atoms": 0.222}], "energy_above_that_mixture_meV_per_atom": 43}, "notes_on_the_results": {"notes": ["The formation energy is relative to ω-Ti (lower in r²SCAN than its usual form), bcc Ta, bcc Nb and bcc Mo.", "No lower state came from starting with parallel or opposed spins."]}, "run_times": {"relaxation_and_ground_state": ["The learned potential PET-MAD, first guess at the structure, which DFT may not use (9 atoms): 10 s on 4 vCPUs (Intel Xeon).", "r²SCAN single point, 2 runs (9 atoms): 17 s (224 k-points, light settings) and 22 s (60 k-points, spin-polarised) on 4 vCPUs (AMD EPYC).", "r²SCAN single point, 19 runs: from 9 s (9 atoms, 250 k-points, light settings) to 28 s (18 atoms, 5×5×5 k-mesh, spin-polarised, light settings) on 16 vCPUs (AMD EPYC), summing to 5.4 min.", "r²SCAN relaxation (9 atoms, 250 k-points, 8 steps): 20 s on 16 vCPUs (AMD EPYC).", "r²SCAN single point with band energies (9 atoms, 320 k-points, bands at 724 k-points): 23 s on 16 vCPUs (AMD EPYC).", "r²SCAN single point with density of states (9 atoms, 126 k-points, 1,008-point k-mesh for the density of states): 12 s on 16 vCPUs (AMD EPYC).", "r²SCAN+SOC single point with density of states (9 atoms, 126 k-points, 1,008-point k-mesh for the density of states): 65 s on 16 vCPUs (AMD EPYC).", "Together these used 2.0 vCPU-hours."]}}